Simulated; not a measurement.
{"formula": "CuNiF5", "space_group": "P-1", "property": "electric field gradients and quadrupole couplings", "method": {"name": "r²SCAN+U (U = 3 eV on Cu and 2.4 eV on Ni)", "program": "our DFT code", "known_error": "In our tests on 74 crystals, none a known magnet or with a U, 83 quadrupole couplings lay typically 10% from the measured ones, but small ones can be far off, and in four salts with nearly degenerate d orbitals Fe's Mössbauer splittings were mostly 1.6 to 3 times too large."}, "notes": ["The gradients are for atoms at rest. Vzz is the tensor's principal value of largest size. A coupling is the size of eQVzz/h, for the isotope's tabulated quadrupole moment Q (Stone, IAEA, INDC(NDS)-0833, 2021). A site's number counts its element's sites in the structure's order.", "The gradient at Ni is less sure than the known error says. In our repeats of gradients over 0.3 × 10²¹ V/m² that passed our other checks, our DFT code's and VASP's sizes differed by over a quarter at 17 of 48 sites of Ni and 12 of 44 of Ir, against 4% of all others.", "The gradients are those of the magnetic state, whose order, uneven filling of the orbitals or slight distortion can give a site a gradient or an asymmetry that the structure's symmetry forbids. Where it makes a site's atoms differ, the largest is given. An NQR line leaves out the hyperfine field of that order, which would split it.", "The remaining notes are on the crystal's structure and ground state.", "r²SCAN+U can choose the wrong magnetic order, or give one to a crystal that really has none."], "caution": "Some of these results are doubtful; see the notes after them.", "structure": {"cell": {"a": 3.711, "b": 4.749, "c": 5.114, "alpha": 92.05, "beta": 104.17, "gamma": 108.8}, "sites": [["Cu", "1a", 0, 0, 0], ["Ni", "1g", 0, 0.5, 0.5], ["F", "1h", 0.5, 0.5, 0.5], ["F", "2i", 0.0889, 0.8351, 0.324], ["F", "2i", 0.224, 0.754, 0.8481]], "relaxed_in": "r²SCAN+U (U = 3 eV on Cu and 2.4 eV on Ni)", "starting_structure": "a calculated one, made by putting other elements into a structure from the Materials Project or the Crystallography Open Database and relaxing it with the learned potential PET-OMat"}, "values": {"sites": {"Cu": {"Vzz_1e21_V_per_m2": -19.2, "asymmetry": 0.07, "Vzz_axis": "at 87° to its shortest bond (to F)", "isotope": "63Cu", "quadrupole_coupling_size_MHz": 102, "highest_NQR_line_MHz": 51.2}, "Ni": {"Vzz_1e21_V_per_m2": -5.03, "asymmetry": 0.77, "isotope": "61Ni", "quadrupole_coupling_size_MHz": 19.7, "highest_NQR_line_MHz": 10.8}, "F1": {"Vzz_1e21_V_per_m2": 23.0, "asymmetry": 0.1}, "F2": {"Vzz_1e21_V_per_m2": 21.4, "asymmetry": 0.24}, "F3": {"Vzz_1e21_V_per_m2": 13.3, "asymmetry": 0.73}}}, "ground_state": {"method": "r²SCAN+U", "program": "our DFT code", "energy_above_hull_meV_per_atom": 76, "magnetic_order": "ferromagnetic"}, "notes_on_the_results": {"notes": ["By Löwdin's projections, Cu's d orbitals hold 9.11 electrons, and dxy + dx²−y² − (dxz + dyz)/2 − dz² is −0.78, with z along the axis of Vzz. These counts move charge from anions to cations, so they compare only between sites with like neighbours, and to about 0.03 electron. A positive imbalance makes Vzz more positive, but uneven p orbitals, which aren't counted, often outweigh it.", "At Ni, F1, F2 and F3, a coarser mesh of k-points may change the gradient by up to a quarter, or by 0.04 × 10²¹ V/m² where it is small.", "The remaining notes are on the crystal's structure and ground state.", "The electrons with a U may settle in several states, and this is the lowest that a search found in this cell.", "The crystal comes out as a metal with its U, which suits insulators: a U favours moments, and an order of charges or orbitals that would open a gap can be missed."]}, "run_times": {"this_property": ["Our DFT code, r²SCAN+U single point with electric field gradients, 2 runs (7 atoms, spin-polarised): 2.1 min (2,380 k-points) and 4.8 min (5,148 k-points) on 16 vCPUs (AMD EPYC).", "Our DFT code, r²SCAN+U single point (7 atoms, 1,120 k-points, spin-polarised): 85 s on 16 vCPUs (AMD EPYC).", "Together these used 2.2 vCPU-hours."]}}